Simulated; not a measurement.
{"formula": "SmHoS2Br2", "space_group": "Pmm2", "property": "one free layer's structure and bands, and the energy to peel it off the crystal", "method": {"name": "r²SCAN+rVV10, with HSE06 for the gap that is marked so", "program": "our DFT code", "known_error": "In our tests its exfoliation energies lay within the wide scatter of measurements for three crystals and 35% under the one measurement for a fourth, the gaps of 11 monolayers were on average a fifth narrower than tunnelling spectra give on a substrate (which itself narrows them), and the ionisation energies of three dichalcogenides were within 0.15 eV of the usual values on a substrate, so that with the narrow gaps their affinities came out 0.4 to 0.6 eV too large, while wide-gap BN's ionisation energy was 1.5 eV too small. Those tests were all without HSE06."}, "notes": ["The layer is polar, so its ionisation energies and affinities are for its lower face and then its upper one, by the heights in its structure.", "The layer's values leave out spin–orbit coupling.", "The shortest contact between the crystal's layers is Br–Br.", "The layer was relaxed with about 14 Å of vacuum between its images, keeping its symmetry, and wasn't tested for distortions or unstable vibrations. Its cell is converged to about 0.3% by its stress, with any steps made between relaxations in fixed cells.", "The space group and the ground state are the bulk crystal's, as are the sizes of the errors in the later notes, though their warnings about the method hold for the layer too.", "The remaining notes are on the crystal's structure and ground state.", "Sm and Ho are calculated as trivalent, with their 4f electrons held in the core, so those moments and levels are left out. Their PAW files are pslibrary's, regenerated with an added f projector that was set by agreement with VASP.", "Sm's empty 4f level may really lie below the conduction band, and narrow the gap.", "The gap in r²SCAN+rVV10 is usually too narrow, unless a real 4f level lies inside it."], "caution": "Some of these results are doubtful; see the notes after them.", "values": {"exfoliation_energy_meV_per_Å2": 13.3, "exfoliation_energy_meV_per_atom": 49, "layer_band_gap_eV": 3.25, "layer_gap_is_direct": true, "layer_valence_top_at": "Γ", "layer_conduction_bottom_at": "Γ", "layer_band_gap_hse06_eV": 3.84, "layer_ionisation_energy_eV": [7.07, 7.1], "layer_electron_affinity_eV": [3.82, 3.85], "layer_step_in_vacuum_level_eV": 0.03, "layer_magnetic_order_without_4f_moments": "none", "layer_thickness_between_outermost_nuclei_Å": 6.28, "layer_strain_when_freed_percent": {"least": -0.6, "greatest": -0.3}, "layer_spacing_in_the_crystal_Å": 8.01, "shortest_contact_between_layers_Å": 3.83}, "structure": {"free_layer": {"layer_group_in_its_standard_setting": "pmm2", "cell": {"a": 4.079, "b": 5.367, "gamma": 90.0}, "columns": ["element", "x", "y", "height_Å"], "atoms": [["Sm", 0.0, 0.0, -1.129], ["Ho", 0.5, 0.5, 1.221], ["S", 0.0, 0.5, -0.585], ["S", 0.5, 0.0, 0.784], ["Br", 0.5, 0.0, -3.14], ["Br", 0.0, 0.5, 3.14]], "relaxed_in": "r²SCAN+rVV10"}, "bulk_crystal": {"cell": {"a": 4.104, "b": 5.386, "c": 8.007}, "sites": [["Sm", "1a", 0, 0, 0], ["Ho", "1d", 0.5, 0.5, 0.2894], ["S", "1b", 0, 0.5, 0.0654], ["S", "1c", 0.5, 0, 0.2377], ["Br", "1b", 0, 0.5, 0.5275], ["Br", "1c", 0.5, 0, 0.7513]], "relaxed_in": "r²SCAN+rVV10", "starting_structure": "a calculated one from the Open Quantum Materials Database"}}, "ground_state": {"method": "r²SCAN+rVV10", "program": "our DFT code", "energy_above_hull_meV_per_atom": 34, "magnetic_order_without_4f_moments": "none"}, "notes_on_the_results": {"notes": ["Where the edges lie is less sure than the gap, since other valleys may come close.", "In HSE06, by our DFT code, at the same positions and without spin–orbit coupling or a dipole correction, the layer's gap is 3.84 eV, direct or nearly so. The crystal's gap in HSE06 is 3.69 eV.", "The band edges leave out the 4f levels of Sm and Ho, which may really lie in the gap and set the ionisation energy or the affinity.", "The remaining notes are on the crystal's structure and ground state.", "The crystal's relaxation moved far from the starting structure."]}, "run_times": {"this_property": ["Our DFT code, r²SCAN+rVV10 single point, 5 runs (6 atoms): from 10 s to 15 s (both of those: 120 k-points) on 4 vCPUs (Intel Xeon), summing to 59 s.", "Our DFT code, r²SCAN+rVV10 relaxation in a fixed cell, 4 runs (6 atoms, 30 k-points, cell with vacuum): from 16 s (5 steps) to 20 s (6 steps) on 4 vCPUs (Intel Xeon), summing to 72 s.", "Our DFT code, r²SCAN+rVV10 single point with band energies, 2 runs (6 atoms, 30 k-points, cell with vacuum): 17 s (bands at 18 k-points) and 23 s (bands at 51 k-points) on 4 vCPUs (Intel Xeon).", "Our DFT code, HSE06 single point with band energies, 2 runs (6 atoms): 26 s (32 k-points, bands at 1 k-point) and 84 s (18 k-points, bands at 2 k-points, cell with vacuum) on 16 vCPUs (Intel Xeon).", "Together these used 41 vCPU-minutes."]}}